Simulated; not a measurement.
{"material": "amorphous Si₀.₉Ge₀.₁O₂ on 4H-SiC", "family": "amorphous insulators on GaN and silicon carbide", "design": {"channel": "4H-SiC", "host": "Si", "guest": "Ge", "share": 0.1, "nitrogen": 0}, "what": "band alignment of amorphous Si₀.₉Ge₀.₁O₂ on 4H-SiC(0001)", "method": "The line-up is the mean of 10 stacks in r²SCAN, and the insulator's edges are the median of 6 vibrating cells in dielectric-dependent PBE0. All were quenched with the learned potential PET-MAD. The channel's edges are HSE06's, with spin–orbit coupling. The code is our DFT code, but for the channel's lattice and spin–orbit shift and the permittivity, which are VASP's. The interfaces are abrupt, with no interlayer. A stack has a gap if r²SCAN gives it over 0.3 eV at its one k-point. The others are averaged in, and the barriers are unsound if they are the majority. The optical permittivity is from r²SCAN in VASP.", "check_against_measurements": {"summary": "Barriers for holes were compared with 18 photoemission values from three groups, mostly of simple oxides on GaN. A change of insulator within one group's values was 0.63 eV off, against 1.03 eV for predicting no change, but among the metal oxides alone it was hardly better than predicting no change. Barriers for electrons failed the same check (1.6 eV off, no better than no change), and oxynitrides, the interface's own dipole and the other properties are unchecked.", "properties": {"barrier for holes": {"bar": "missed, with an error in a change of 0.63 eV, where 0.5 was allowed and predicting no change gives 1.03", "least_change_taken_as_resolved": "0.65 eV"}}, "failed": {"barrier for electrons": "an error in a change of 1.63 eV, against a bar of 0.50 and 1.60 for predicting no change"}}, "known_limit": "Against 12 measured cases on GaN and SiC, ten of this method's conduction edges were within about 0.8 eV, as often high as low. MgO's was about 3 eV too low, and that of an oxide of Al and Ti 1.5 eV too high. So a change in the barrier for electrons between insulators was no better than predicting none.", "caveats": ["By our own rule, a cell is partly crystallised if its cations' strongest Bragg peak is over half a perfect crystal's. Glassy ones have 0.15 to 0.4 of it, and some lie between.", "The hybrid's gaps of these glasses can miss those of real films by about 2 eV either way. Silica's is 9.9 eV against a measured 8.9 (Afanas'ev and Stesmans, 2000), and MgO's barriers on GaN are 2.3 eV for holes and 0.1 for electrons, against a measured 1.2 and 2.8 (Supardan and colleagues, 2019)."], "against_photoemission": "This very pair wasn't compared. In the check's SiO₂ on 4H-SiC, the insulator's conduction edge over the channel's valence edge is 0.13 eV above one group's measured value, and the barrier for holes is 0.88 eV above one group's measured value. This design may miss by another amount.", "percent_of_stacks_with_a_gap": 70.0, "channel_gap_ev": 3.137, "values": {"electron_barrier_ev": 2.617, "hole_barrier_ev": 3.489, "insulator_gap_ev": 9.244, "density_g_cm3": 2.433, "optical_permittivity": 2.197}, "standard_errors_of_sampling": {"electron_barrier_ev": 0.156, "hole_barrier_ev": 0.16, "insulator_gap_ev": 0.09, "density_g_cm3": 0.028, "optical_permittivity": 0.014}, "partly_crystallised_but_counted_with_the_rest": {"stacks": "0 of 10", "cells_of_the_glass": "0 of 6"}, "definitions": "The barrier for holes is the channel's valence edge less the insulator's, and that for electrons is the insulator's conduction edge less the channel's. By our own rule, the glass's valence edge passes over one filled level for every 20 anions, which in oxides usually puts it 0.2 to 0.7 eV under the highest, and with nitrogen can put it further. Its conduction edge passes over up to as many empty levels that are spread over fewer than ten atoms.", "run_times": ["r²SCAN and HSE06 on the channel's crystal in our DFT code (8 atoms): 8 s on 16 vCPUs (Intel Xeon).", "melt, quench and vibrations of the glass with PET-MAD, 6 runs (117 atoms): 914 to 1,904 s each on 4 vCPUs (AMD EPYC, Intel Xeon).", "r²SCAN relaxation of the glass in our DFT code, 6 runs (117 atoms): 102 to 720 s each on 16 vCPUs (AMD EPYC, Intel Xeon).", "levels of the glass in our DFT code, once with HSE06 and twice with dielectric-dependent PBE0, 6 runs (117 atoms): 226 to 558 s each on 16 vCPUs (AMD EPYC, Intel Xeon).", "melt and quench of the insulator on the channel with PET-MAD, 10 runs (288 atoms): 1,011 to 1,777 s each on 16 vCPUs (AMD EPYC).", "r²SCAN relaxation of the stack in our DFT code, 10 runs (384 atoms): 192 to 573 s each on 16 vCPUs (Intel Xeon)."]}